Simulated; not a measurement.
{"formula": "NiRh2F12", "space_group": "P-1", "property": "one free layer's structure and bands, and the energy to peel it off the crystal", "method": {"name": "r²SCAN+U+rVV10 (U = 2.4 eV on Ni), with HSE06 for the gap that is marked so", "program": "dft", "known_error": "Layers with moments or a Hubbard U are all but untested against measurement, and in our tests of r²SCAN+rVV10 on others its exfoliation energies lay within the wide scatter of measurements for three crystals and 35% under the one measurement for a fourth, the gaps of 11 monolayers were on average a fifth narrower than tunnelling spectra give on a substrate (which itself narrows them), and the ionisation energies of three dichalcogenides were within 0.15 eV of the usual values on a substrate, so that with the narrow gaps their affinities came out 0.4 to 0.6 eV too large, while wide-gap BN's ionisation energy was 1.5 eV too small. Those tests were all without HSE06."}, "notes": ["The gap is called direct or indirect in the zone of the layer's magnetic cell.", "Here k is in the reciprocal vectors of the layer's cell.", "The layer's gap and levels depend on the Hubbard U, and on the program: in our tests on three such layers, two programs' gaps differed by 0.03 to 0.5 eV.", "The layer's values leave out spin–orbit coupling.", "The free layer keeps the order of spins that it has within the crystal, and no other was tried.", "The shortest contact between the crystal's layers is F–F.", "The layer was relaxed with about 14 Å of vacuum between its images, keeping its symmetry, and wasn't tested for distortions or unstable vibrations. Its cell is converged to about 0.3% by its stress, with any steps made between relaxations in fixed cells.", "The space group and the ground state are the bulk crystal's, as are the sizes of the errors in the later notes, though their warnings about the method hold for the layer too.", "The remaining notes are on the crystal's structure and ground state.", "r²SCAN+U+rVV10 can choose the wrong magnetic order, or give one to a crystal that really has none."], "caution": "Some of these results are doubtful; see the notes after them.", "values": {"exfoliation_energy_meV_per_Å2": 18.2, "exfoliation_energy_meV_per_atom": 28, "layer_band_gap_eV": 0.39, "layer_gap_is_direct": null, "layer_least_direct_gap_eV": 0.43, "layer_least_direct_gap_at": "a point near k = (0.16, −0.15)", "layer_band_gap_hse06_eV": 1.98, "layer_ionisation_energy_eV": 8.94, "layer_electron_affinity_eV": 8.55, "layer_magnetic_order": "antiferromagnetic", "layer_thickness_between_outermost_nuclei_Å": 6.98, "layer_strain_when_freed_percent": {"least": -0.1, "greatest": 0.3}, "layer_spacing_in_the_crystal_Å": 7.93, "shortest_contact_between_layers_Å": 2.78}, "structure": {"free_layer": {"layer_group_in_its_standard_setting": "p-1", "cell": {"a": 5.3, "b": 8.678, "gamma": 95.53}, "columns": ["element", "x", "y", "height_Å", "moment_within_its_sphere_μB"], "atoms": [["Ni", 0.0, 0.0, 0.0, 1.74], ["Ni", 0.5, 0.5, 0.0, -1.74], ["Rh", 0.4745, 0.8407, -2.044, 0.94], ["Rh", 0.9745, 0.3407, -2.044, -0.94], ["Rh", 0.0255, 0.6593, 2.044, -0.94], ["Rh", 0.5255, 0.1593, 2.044, 0.94], ["F", 0.4532, 0.963, -3.491, 0.21], ["F", 0.9532, 0.4631, -3.491, -0.21], ["F", 0.126, 0.19, -2.923, -0.16], ["F", 0.626, 0.69, -2.923, 0.16], ["F", 0.1606, 0.7383, -2.378, 0.13], ["F", 0.6606, 0.2383, -2.378, -0.13], ["F", 0.3073, 0.4429, -1.646, -0.07], ["F", 0.8073, 0.9429, -1.646, 0.07], ["F", 0.3212, 0.9932, -0.995, 0.08], ["F", 0.8212, 0.4932, -0.995, -0.08], ["F", 0.4989, 0.7248, -0.428, 0.04], ["F", 0.9989, 0.2248, -0.428, -0.04], ["F", 0.0011, 0.7752, 0.428, -0.04], ["F", 0.5011, 0.2752, 0.428, 0.04], ["F", 0.1788, 0.5068, 0.995, -0.08], ["F", 0.6788, 0.0068, 0.995, 0.08], ["F", 0.1927, 0.0571, 1.646, 0.07], ["F", 0.6927, 0.5571, 1.646, -0.07], ["F", 0.3394, 0.7617, 2.378, -0.13], ["F", 0.8394, 0.2617, 2.378, 0.13], ["F", 0.374, 0.31, 2.923, 0.16], ["F", 0.874, 0.81, 2.923, -0.16], ["F", 0.0468, 0.537, 3.491, -0.21], ["F", 0.5468, 0.0369, 3.491, 0.21]], "relaxed_in": "r²SCAN+U+rVV10 (U = 2.4 eV on Ni)"}, "bulk_crystal": {"cell": {"a": 4.853, "b": 5.304, "c": 8.313, "alpha": 74.29, "beta": 89.48, "gamma": 62.58}, "sites": [["Ni", "1a", 0, 0, 0], ["Rh", "2i", 0.2548, 0.5031, 0.7428], ["F", "2i", 0.0198, 0.2596, 0.1259], ["F", "2i", 0.0341, 0.2587, 0.4409], ["F", "2i", 0.0637, 0.2455, 0.7931], ["F", "2i", 0.4518, 0.7343, 0.7026], ["F", "2i", 0.4648, 0.7445, 0.0526], ["F", "2i", 0.4678, 0.7435, 0.3664]], "relaxed_in": "r²SCAN+U+rVV10 (U = 2.4 eV on Ni)", "starting_structure": "a guess, made by putting other elements into another crystal's structure, and relaxing or resizing it with learned potentials"}}, "ground_state": {"method": "r²SCAN+U+rVV10", "program": "dft", "energy_above_hull_meV_per_atom": 0, "magnetic_order": "antiferromagnetic"}, "notes_on_the_results": {"notes": ["The layer's gap comes out indirect, with its valence top at k = (0.5, 0) and its conduction bottom at Γ, but by under 0.1 eV, too little for the method to settle.", "In HSE06, by the DFT code, at the same positions and without spin–orbit coupling, the layer's gap is 1.98 eV. The crystal's gap in HSE06 is 1.99 eV.", "The cell given is the layer's magnetic one, with 2 times the area of its chemical cell.", "Its electrons with a Hubbard U keep the orbitals that they fill in the crystal.", "The remaining notes are on the crystal's structure and ground state.", "The crystal has moments on Rh, which has no U, and in our tests on such compounds the gap in r²SCAN+U+rVV10 was typically a third of HSE06's.", "The ground state leaves out spin–orbit coupling, which is strong on Rh, and can change or remove the moments, and with them the order and any gap."]}, "run_times": {"this_property": ["r²SCAN+U+rVV10 single point, 8 runs (30 atoms, spin-polarised): from 30 s (120 k-points) to 60 s (24 k-points, cell with vacuum) on 16 vCPUs (AMD EPYC), summing to 5.5 min.", "r²SCAN+U+rVV10 relaxation in a fixed cell, 5 runs (30 atoms, 24 k-points, spin-polarised, cell with vacuum): from 67 s (4 steps) to 1.9 min (6 steps) on 16 vCPUs (AMD EPYC), summing to 7.7 min.", "r²SCAN+U+rVV10 single point with band energies, 2 runs (30 atoms, 24 k-points, spin-polarised, cell with vacuum): 96 s (bands at 38 k-points) and 2.9 min (bands at 83 k-points) on 16 vCPUs (AMD EPYC).", "HSE06 single point with band energies (30 atoms, 6 k-points, bands at 3 k-points, spin-polarised, cell with vacuum): 69 s on 32 vCPUs (AMD EPYC).", "HSE06 single point with band energies (30 atoms, 24 k-points, bands at 2 k-points, spin-polarised): 1.8 min on 16 vCPUs (AMD EPYC).", "Together these used 5.8 vCPU-hours."]}}